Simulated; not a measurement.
{"formula": "C7H7NS4W", "space_group": "P-1", "property": "band gap", "method": {"name": "HSE06, without phonons or spin–orbit coupling, but for the values that name the coupling", "program": "dft", "known_error": ""}, "notes": ["HSE06's band edges were sought on its k-mesh, at points where the ground state's bands lie at or near their edges, and where its own levels pointed to a narrower gap. So a place that symmetry doesn't fix is usually taken from those bands, and is only rough.", "The change that spin–orbit coupling makes to the gap is from HSE06 made self-consistent with it.", "Coordinates of k are in the reciprocal axes of the conventional cell."], "values": {"band_gap_eV": 2.21, "gap_type": "indirect", "valence_top_at": "zone-boundary point k = (0, 0.5, 0.5)", "conduction_bottom_at": "zone-boundary point k = (0.5, 0.5, 0.5)", "least_direct_gap_eV": 2.27, "least_direct_gap_at": "near k = (0.33, 0.38, 0.59)", "band_gap_with_spin_orbit_eV": 2.21, "least_direct_gap_with_spin_orbit_eV": 2.27}, "structure": {"cell": {"a": 7.49, "b": 8.498, "c": 9.387, "alpha": 73.13, "beta": 74.86, "gamma": 64.94}, "sites": [["N", "2i", 0.0633, 0.0301, 0.2476], ["H", "2i", 0.076, 0.2909, 0.8788], ["H", "2i", 0.259, 0.6128, 0.1915], ["H", "2i", 0.2655, 0.6488, 0.8958], ["H", "2i", 0.321, 0.9808, 0.8637], ["H", "2i", 0.4095, 0.7284, 0.7329], ["H", "2i", 0.4396, 0.6714, 0.3513], ["H", "2i", 0.5054, 0.8147, 0.1877], ["W", "2i", 0.1606, 0.2237, 0.2989], ["C", "2i", 0.0368, 0.1998, 0.8444], ["C", "2i", 0.1187, 0.9168, 0.7894], ["C", "2i", 0.15, 0.7461, 0.1944], ["C", "2i", 0.1727, 0.0294, 0.8357], ["C", "2i", 0.1952, 0.8627, 0.2418], ["C", "2i", 0.259, 0.7316, 0.7818], ["C", "2i", 0.3918, 0.8083, 0.288], ["S", "2i", 0.1861, 0.6319, 0.6716], ["S", "2i", 0.1914, 0.3495, 0.4537], ["S", "2i", 0.2945, 0.3131, 0.0741], ["S", "2i", 0.3842, 0.9495, 0.4032]], "relaxed_in": "r²SCAN+rVV10", "starting_structure": "a measured one from the Crystallography Open Database"}, "ground_state": {"method": "r²SCAN+rVV10", "program": "dft", "energy_above_hull_meV_per_atom": 172, "band_gap_eV": 1.57, "band_gap_with_spin_orbit_eV": 1.58, "magnetic_order": "none"}, "run_times": {"this_property": ["HSE06 single point with band energies (40 atoms, 3×3×3 k-mesh, bands at 8 k-points): 41 s on 32 vCPUs (Intel Xeon).", "HSE06 single point with band energies (40 atoms, 12 k-points, bands at 3 k-points): 68 s on 16 vCPUs (Intel Xeon).", "HSE06+SOC single point with band energies (40 atoms, 12 k-points, bands at 3 k-points): 2.0 min on 32 vCPUs (Intel Xeon).", "Together these used 1.7 vCPU-hours."]}}